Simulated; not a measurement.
{"formula": "La4Ir3", "space_group": "C2/m", "property": "relaxed structure and formation energy", "method": {"name": "r²SCAN", "program": "our DFT code", "known_error": "On alloys and other crystals with few anions or none in our tests, it missed measured formation enthalpies by 0.05 eV per atom and volumes by 1.5% on average. Its competing phases and elements may have used any of our builds. Put on one zero, their energies agreed within 0.13 meV per atom in nine of ten, but about one magnetic run in fifty ended in another state."}, "notes": ["A learned potential took the relaxation's first steps, and DFT finished it. No distortion of lower symmetry was looked for, except any that an order of spins or orbitals brings, so the crystal may be unstable against one.", "The values with spin–orbit coupling rest on a further run, with no atom moved. All the others leave it out. In our tests on six compounds, our DFT code and VASP differed by 0.01 eV per atom on average in the coupling's effect on the formation energy.", "The hull is built from a list of measured and predicted phases of these elements, in the same method. Most of those were relaxed by a learned potential and then loosely by DFT, which in a few left the potential's cell as it was.", "In our tests the cohesive energies of 22 transition metals missed by 0.4 eV per atom on average, and a compound carries its elements' errors in proportion.", "The states at the Fermi level are averaged over about 0.1 eV.", "A label such as La1 counts that element's sites, in the structure's order.", "The formation energy is relative to double hcp La and fcc Ir."], "values": {"formation_energy_eV_per_atom": -0.741, "energy_above_hull_meV_per_atom": 19, "cohesive_energy_eV_per_atom": 6.04, "band_gap_eV": 0.0, "states_at_fermi_level_per_eV_per_atom": 0.62, "unenhanced_sommerfeld_coefficient_mJ_per_K2_per_mol_of_atoms": 1.47, "density_g_per_cm3": 9.36, "volume_Å3_per_atom": 28.69, "magnetic_order": "none", "formation_energy_with_spin_orbit_eV_per_atom": -0.703, "band_gap_with_spin_orbit_eV": 0.0, "states_at_fermi_level_with_spin_orbit_per_eV_per_atom": 0.62, "dimensions_of_bonding": 3, "is_polar": false, "nearest_neighbours_Å": {"La–Ir": 2.8}, "neighbours": {"La1": "4 Ir (1 at 2.80, 2 at 2.93 and 1 at 3.01 Å) and 3 La (2 at 3.79 and 1 at 3.86 Å)", "La2": "5 Ir (2 at 2.92, 2 at 2.95 and 1 at 2.97 Å) and 6 La at 3.86 to 4.08 Å", "Ir1": "6 La (4 at 2.95 and 2 at 3.01 Å) and 2 Ir at 2.97 Å", "Ir2": "6 La at 2.80 to 2.97 Å and 1 Ir at 2.97 Å"}, "lowest_mixture_of_other_formulas": [{"formula": "La5Ir3", "space_group": "P4/ncc", "share_of_atoms": 0.571, "formation_energy_eV_per_atom": -0.729, "structure_is_from": "the Materials Project"}, {"formula": "LaIr", "space_group": "P6_3/mmc", "share_of_atoms": 0.429, "formation_energy_eV_per_atom": -0.8, "structure_is_from": "Alexandria"}], "energy_above_that_mixture_meV_per_atom": 18}, "structure": {"cell": {"a": 14.397, "b": 4.393, "c": 7.401, "beta": 120.89}, "sites": [["La", "4i", 0.1365, 0, 0.8001], ["La", "4i", 0.3768, 0, 0.7069], ["Ir", "2a", 0, 0, 0], ["Ir", "4i", 0.2407, 0, 0.2404]], "relaxed_in": "r²SCAN", "before_relaxation": {"source": "a calculated one from the Alexandria database", "space_group": "C2/m", "cell": {"a": 14.407, "b": 4.401, "c": 7.409, "beta": 120.63}, "sites": [["La", "4i", 0.1359, 0, 0.7993], ["La", "4i", 0.377, 0, 0.7054], ["Ir", "2a", 0, 0, 0], ["Ir", "4i", 0.241, 0, 0.2411]]}}, "notes_on_the_results": {"notes": ["The crystal lies 19 meV per atom above another structure of this formula, one built by analogy with a form of La₄Rh₃, in space group I-43d. That structure has a formation energy of −0.760 eV per atom and 25.9 Å³ per atom, and is listed with 14 atoms in its primitive cell. On its own mesh of k-points, that structure's gap is zero in r²SCAN.", "No lower state came from starting with parallel spins."]}, "run_times": {"relaxation_and_ground_state": ["The learned potential PET-MAD, first guess at the structure, which DFT may not use (7 atoms): 12 s on 4 vCPUs (AMD EPYC).", "Our DFT code, r²SCAN single point, 4 runs (7 atoms): from 16 s (200 k-points, light settings) to 33 s (200 k-points, spin-polarised, light settings) on 4 vCPUs (Intel Xeon), summing to 1.7 min.", "Our DFT code, r²SCAN single point (7 atoms, 480 k-points): 9 s on 16 vCPUs (AMD EPYC).", "Our DFT code, r²SCAN relaxation (7 atoms, 200 k-points, 6 steps): 16 s on 16 vCPUs (Intel Xeon).", "Our DFT code, r²SCAN single point with band energies (7 atoms, 240 k-points, bands at 335 k-points): 11 s on 16 vCPUs (AMD EPYC).", "Our DFT code, r²SCAN single point with density of states (7 atoms, 108 k-points, 864-point k-mesh for the density of states): 23 s on 16 vCPUs (Intel Xeon).", "Our DFT code, r²SCAN+SOC single point with density of states (7 atoms, 108 k-points, 864-point k-mesh for the density of states): 30 s on 16 vCPUs (AMD EPYC).", "Together these used 31 vCPU-minutes."]}}